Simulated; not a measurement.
{"formula": "SrV3O7", "space_group": "Pmmn", "property": "refractive index and optical absorption", "method": {"name": "r²SCAN+U by independent particles, moved to HSE06's gap, without excitons, local fields, phonons or spin–orbit coupling", "program": "dft", "known_error": "We have no test on magnets, and in our tests on 54 other crystals with direct gaps over 1.2 eV, it missed the refractive index measured below the gap by 3% on average."}, "notes": ["In a magnet one shift for all transitions is crude, and those within an ion's own shell, which colour many such crystals, are missing.", "The onsets share the error of HSE06's gap. In our tests on seven magnetic oxides of Ti or V, HSE06's gap was 0.9 to 2.2 eV wider than the measured one.", "Coordinates of k are in the reciprocal axes of the conventional cell.", "The remaining notes are on the crystal's structure and ground state.", "r²SCAN+U can choose the wrong magnetic order, or give one to a crystal that really has none.", "A U can give moments to a compound with one d electron that really has none, as it does the metal SrVO₃, and VO₂, whose ions really pair."], "structure": {"origin_choice": 2, "cell": {"a": 5.271, "b": 10.495, "c": 5.4}, "sites": [["Sr", "2a", 0.25, 0.25, 0.1446], ["V", "2b", 0.25, 0.75, 0.4094], ["V", "4e", 0.25, 0.0167, 0.622], ["O", "2b", 0.25, 0.75, 0.1084], ["O", "4e", 0.25, 0.049, 0.9143], ["O", "8g", 0.0132, 0.6205, 0.5385]], "relaxed_in": "r²SCAN+U (U = 1 eV on V)", "starting_structure": "a measured one from the Crystallography Open Database"}, "values": {"refractive_index_at_long_wavelengths": 1.93, "electronic_permittivity": 3.72, "refractive_index_at_589_nm": 1.97, "refractive_index_at_589_nm_by_polarisation": {"along a": 1.87, "along b": 1.92, "along c": 2.11}, "birefringence_at_long_wavelengths": 0.235, "birefringence_at_589_nm": 0.246, "abbe_number": 32, "onset_of_direct_absorption_at_1_per_μm_eV": 3.87, "onset_above_band_gap_eV": 0.13, "onset_of_direct_absorption_at_10_per_μm_eV": 6.43, "direct_absorption_at_589_nm_per_μm": 0, "efficiency_of_an_ideal_solar_cell_0.5_μm_thick_by_direct_absorption_percent": 0.1}, "ground_state": {"method": "r²SCAN+U", "program": "dft", "energy_above_hull_meV_per_atom": 10, "magnetic_order": "antiferromagnetic"}, "notes_on_the_results": {"notes": ["Every transition is moved up by 1.61 eV, which makes the least direct gap 3.82 eV, as in HSE06. The band gap in HSE06 is 3.74 eV, and without phonons nothing is absorbed between the two.", "The transition across r²SCAN+U's least direct gap, at the zone-boundary point k = (0.5, 0.5, 0.5), is weak: its Kane energy 2|p|²/m is 0.03 eV, as a mean over polarisations (0.00 along a, 0.09 along b and 0.00 along c). No transition at that point up to 3.0 eV higher has a mean Kane energy of 1 eV.", "Some polarisation reaches 1 per μm at 3.83 eV, and at 4.09 eV all of them do, a spread of 0.26 eV. By axis, it is first reached at 4.09 eV along a, 3.83 eV along b and 3.90 eV along c.", "Up to 11 eV, the mean ε₂, smoothed, has peaks of 0.59 at 4.6 eV, 6.8 at 8.2 eV and 6.4 at 9.3 eV."]}, "run_times": {"this_property": ["HSE06 single point (22 atoms, 24 k-points, spin-polarised): 98 s on 16 vCPUs (AMD EPYC).", "r²SCAN+U single point with independent-particle optics, 2 runs (22 atoms, 144 k-points, spin-polarised): 67 s (1 k-point for the optics, 72 empty bands) and 21 min (105 empty bands) on 16 vCPUs.", "Together these used 6.4 vCPU-hours."]}}